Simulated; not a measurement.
{"material": "amorphous Si₀.₆Ho₀.₄O₁.₈ on Si", "family": "amorphous insulators on silicon, germanium and other cubic channels", "design": {"channel": "Si", "host": "Si", "guest": "Ho", "share": 0.4, "nitrogen": 0}, "what": "one periodic stack of amorphous Si₀.₆Ho₀.₄O₁.₈ and Si(001), with two interfaces", "formula": "Ho18O97Si115", "method": "A stack is periodic, with two abrupt interfaces on Si(001), and has no native oxide, interlayer, hydrogen or fixed charge. The insulator has just enough extra anions to take the electrons of the faces' cut bonds. The insulator was melted and quenched between the faces by the learned potential PET-MAD, with every mass set to 25 u, under restraints that keep the channel whole, its back bonds free of anions, the anions apart and the film unpolarised. Then r²SCAN relaxed it for up to about eight steps at one k-point, with the channel's inner planes held, and lined up the two sides by the potentials at their atoms. The insulator's edges are medians over 6 cells of the glass alone, which PET-MAD quenched and r²SCAN relaxed. They are from PBE0 with 1/ε∞ of exact exchange, in one snapshot of PET-MAD's zero-point and 300 K vibrations. The channel's edges are HSE06's at r²SCAN's lattice, with the valence edge raised as spin–orbit coupling raises r²SCAN's. The code is our DFT code, but for the channel's lattice and spin–orbit shift and the glass's ε∞, which are VASP's.", "check_against_measurements": {"summary": "This method failed its check, against internal photoemission from one group on 12 channels and photoemission from seven groups on silicon. Between channels, a change in the insulator's conduction edge over the channel's valence edge was 0.68 eV off (root mean square), where 0.5 was allowed and predicting no change gives 0.70. A change of insulator was 0.69 eV off for electrons, against 0.64, and 0.87 for holes, against 0.92. Without silica, both were about twice as far off as predicting no change. Against internal photoemission, the conduction edges of insulators other than silica lay 0.5 eV too low on silicon, on average, and 0.5 eV too high on germanium. Barriers for holes were 0.7 eV too high on average, and Al₂O₃'s and HfO₂'s on silicon 0.9 to 2.3 eV too high. Nine of the alloy channels weren't compared, SiGe among them. The channel's gap, which the barrier for electrons subtracts, is unchecked, as are the density, the permittivity and the bonds.", "properties": {}}, "known_limit": "Where our DFT code holds a lanthanide's 4f shell in the core, it uses pslibrary's PAW files with an added f projector. That projector was set by agreement with VASP, so a repeat in VASP isn't wholly independent.", "caveats": ["The potential feels no long-range field, and it sets where the ions near the interface end up, and so the interface's dipole. Melting eight pairs again in r²SCAN moved their mean barriers by up to 0.7 eV, and the standard errors leave that out.", "A stack has a gap if r²SCAN gives it over 0.3 eV at its one k-point. The others are averaged in, and the mean is unsound if they are the majority.", "The learned potential treated Ho as Y. DFT has Ho with its 4f shell in the core, so the edges leave out any 4f levels.", "By our own rule, a cell is partly crystallised if its cations' strongest Bragg peak is over half a perfect crystal's. Glassy ones have 0.15 to 0.4 of it, and some lie between.", "The hybrid's gaps of these glasses can miss those of real films by about 2 eV either way. Silica's is 9.9 eV against a measured 8.9 (Afanas'ev and Stesmans, 2000)."], "against_photoemission": "This very pair wasn't compared. In the check's Si₀.₆Hf₀.₄O₂ on Si, the insulator's conduction edge over the channel's valence edge is 0.28 eV above one group's measured value, and the barrier for holes is 1.22 eV above one group's measured value. In the check's SiO₂ on Si, the insulator's conduction edge over the channel's valence edge is 0.11 eV below the median of 3 series of measurements (whose values span 0.2 eV), and the barrier for holes is 1.13 eV above the median of 5 series of measurements (whose values span 0.5 eV). This design may miss by another amount.", "this_stack": {"electron_barrier_ev": 2.424, "hole_barrier_ev": 4.172, "r2scan_gap_at_one_k_point_ev": 1.245}, "mean_of_all_stacks": {"electron_barrier_ev": 2.069, "hole_barrier_ev": 4.528, "percent_with_a_gap": 100.0}, "partly_crystallised": false, "strongest_bragg_peak_of_the_cations": 0.139, "mean_atom_of_the_channel_faces": {"bonds_to_insulator_anions": 2.0, "bonds_to_insulator_cations": 0.0, "bonds_along_the_face": 0.0, "share_with_under_four_bonds": 0.0}, "largest_force_left_ev_angstrom": 0.097, "quench_ps": 13.8, "structure_from_learned_potential": {"lattice_angstrom": [[10.88, 0.0, 0.0], [0.0, 10.88, 0.0], [0.0, 0.0, 32.081]], "sites_fractional": [["Si", 0.9961, 0.9737, 0.422], ["Si", 0.2738, 0.2783, 0.4214], ["Si", 0.0356, 0.5058, 0.4239], ["Si", 0.241, 0.713, 0.4241], ["Si", 0.5037, 0.0239, 0.4289], ["Si", 0.7317, 0.2096, 0.4258], ["Si", 0.4845, 0.4805, 0.427], ["Si", 0.7691, 0.7728, 0.4241], ["Si", 0.1316, 0.3747, 0.3773], ["Si", 0.3786, 0.1296, 0.3817], ["Si", 0.1357, 0.864, 0.3821], ["Si", 0.3825, 0.6156, 0.3806], ["Si", 0.6276, 0.3668, 0.3863], ["Si", 0.879, 0.116, 0.3816], ["Si", 0.617, 0.8774, 0.3847], ["Si", 0.8765, 0.6169, 0.3866], ["Si", 0.9983, 0.2476, 0.3393], ["Si", 0.2517, 0.0004, 0.3404], ["Si", 0.9995, 0.7448, 0.3407], ["Si", 0.2533, 0.5021, 0.3369], ["Si", 0.5029, 0.2531, 0.3394], ["Si", 0.7466, 0.9969, 0.3396], ["Si", 0.5006, 0.7506, 0.3401], ["Si", 0.7493, 0.4964, 0.3424], ["Si", 0.125, 0.125, 0.2967], ["Si", 0.375, 0.375, 0.2967], ["Si", 0.125, 0.625, 0.2967], ["Si", 0.375, 0.875, 0.2967], ["Si", 0.625, 0.125, 0.2967], ["Si", 0.875, 0.375, 0.2967], ["Si", 0.625, 0.625, 0.2967], ["Si", 0.875, 0.875, 0.2967], ["Si", 0.0, 0.0, 0.2543], ["Si", 0.25, 0.25, 0.2543], ["Si", 0.0, 0.5, 0.2543], ["Si", 0.25, 0.75, 0.2543], ["Si", 0.5, 0.0, 0.2543], ["Si", 0.75, 0.25, 0.2543], ["Si", 0.5, 0.5, 0.2543], ["Si", 0.75, 0.75, 0.2543], ["Si", 0.125, 0.375, 0.212], ["Si", 0.375, 0.125, 0.212], ["Si", 0.125, 0.875, 0.212], ["Si", 0.375, 0.625, 0.212], ["Si", 0.625, 0.375, 0.212], ["Si", 0.875, 0.125, 0.212], ["Si", 0.625, 0.875, 0.212], ["Si", 0.875, 0.625, 0.212], ["Si", 0.0, 0.25, 0.1696], ["Si", 0.25, 0.0, 0.1696], ["Si", 0.0, 0.75, 0.1696], ["Si", 0.25, 0.5, 0.1696], ["Si", 0.5, 0.25, 0.1696], ["Si", 0.75, 0.0, 0.1696], ["Si", 0.5, 0.75, 0.1696], ["Si", 0.75, 0.5, 0.1696], ["Si", 0.125, 0.125, 0.1272], ["Si", 0.375, 0.375, 0.1272], ["Si", 0.125, 0.625, 0.1272], ["Si", 0.375, 0.875, 0.1272], ["Si", 0.625, 0.125, 0.1272], ["Si", 0.875, 0.375, 0.1272], ["Si", 0.625, 0.625, 0.1272], ["Si", 0.875, 0.875, 0.1272], ["Si", 0.9997, 0.004, 0.0831], ["Si", 0.2551, 0.2456, 0.0867], ["Si", 0.9998, 0.5012, 0.0848], ["Si", 0.2473, 0.7548, 0.0821], ["Si", 0.4972, 0.004, 0.0848], ["Si", 0.7461, 0.2547, 0.0832], ["Si", 0.4965, 0.5062, 0.0847], ["Si", 0.7563, 0.7403, 0.0843], ["Si", 0.1369, 0.3787, 0.0476], ["Si", 0.3713, 0.1265, 0.0401], ["Si", 0.1216, 0.8789, 0.0374], ["Si", 0.3813, 0.6356, 0.0401], ["Si", 0.6145, 0.3798, 0.0416], ["Si", 0.8818, 0.1412, 0.0403], ["Si", 0.6342, 0.881, 0.048], ["Si", 0.8732, 0.6074, 0.0376], ["Si", 0.0311, 0.2573, 1.0], ["Si", 0.2204, 0.0375, 0.9961], ["Si", 0.9723, 0.7633, 0.9984], ["Si", 0.2736, 0.4835, 0.0039], ["Si", 0.4734, 0.2744, 0.9984], ["Si", 0.7711, 0.9886, 0.0051], ["Si", 0.5077, 0.7773, 0.0027], ["Si", 0.7533, 0.4606, 0.9924], ["Ho", 0.408, 0.3883, 0.8908], ["O", 0.5037, 0.9278, 0.7262], ["O", 0.224, 0.8814, 0.7679], ["O", 0.2716, 0.0168, 0.9472], ["O", 0.3013, 0.7358, 0.4704], ["Si", 0.842, 0.6121, 0.7736], ["O", 0.2003, 0.2348, 0.4649], ["O", 0.9013, 0.5978, 0.557], ["O", 0.7888, 0.1476, 0.8062], ["O", 0.2035, 0.845, 0.5352], ["O", 0.2441, 0.1228, 0.7926], ["Ho", 0.3556, 0.7945, 0.7269], ["Si", 0.131, 0.5603, 0.6429], ["O", 0.7025, 0.382, 0.8025], ["O", 0.6957, 0.9311, 0.7865], ["O", 0.3759, 0.9742, 0.601], ["O", 0.5807, 0.8023, 0.6206], ["O", 0.7855, 0.3262, 0.9735], ["Si", 0.8596, 0.2403, 0.5149], ["O", 0.8017, 0.9071, 0.619], ["Si", 0.3695, 0.9036, 0.9357], ["O", 0.7713, 0.3523, 0.6817], ["O", 0.3712, 0.5004, 0.8378], ["O", 0.1912, 0.6723, 0.8244], ["O", 0.7205, 0.5447, 0.9521], ["O", 0.5336, 0.5511, 0.4669], ["O", 0.7043, 0.7446, 0.6916], ["Si", 0.6164, 0.6278, 0.9287], ["O", 0.6685, 0.8579, 0.5482], ["O", 0.8193, 0.3647, 0.5373], ["Ho", 0.3624, 0.7903, 0.6141], ["Si", 0.6713, 0.9021, 0.5963], ["O", 0.9068, 0.7567, 0.8605], ["O", 0.9761, 0.9597, 0.7621], ["Si", 0.8713, 0.1633, 0.8494], ["O", 0.0269, 0.9893, 0.6841], ["O", 0.412, 0.7248, 0.5449], ["O", 0.6922, 0.7122, 0.8923], ["O", 0.8581, 0.1217, 0.7227], ["O", 0.3685, 0.3785, 0.9856], ["O", 0.501, 0.5507, 0.9154], ["Ho", 0.0373, 0.7353, 0.5755], ["O", 0.8287, 0.2994, 0.8682], ["O", 0.1358, 0.4597, 0.6039], ["O", 0.1622, 0.4333, 0.8066], ["Si", 0.5929, 0.7082, 0.6611], ["Ho", 0.8095, 0.9281, 0.5043], ["O", 0.5642, 0.1186, 0.6786], ["Ho", 0.5921, 0.6695, 0.5177], ["O", 0.1058, 0.1658, 0.7304], ["O", 0.0592, 0.5265, 0.8982], ["O", 0.0878, 0.902, 0.6145], ["Si", 0.7161, 0.3932, 0.8513], ["O", 0.411, 0.9967, 0.467], ["Ho", 0.4917, 0.4304, 0.628], ["O", 0.5881, 0.7337, 0.963], ["O", 0.1533, 0.943, 0.8412], ["Si", 0.2526, 0.9767, 0.8056], ["O", 0.034, 0.4249, 0.4672], ["O", 0.0423, 0.9441, 0.9116], ["Si", 0.4992, 0.0734, 0.7221], ["O", 0.5935, 0.137, 0.7588], ["Si", 0.7856, 0.6662, 0.8549], ["O", 0.6059, 0.3433, 0.8794], ["Si", 0.1108, 0.3243, 0.4944], ["O", 0.1963, 0.6121, 0.5384], ["O", 0.0152, 0.19, 0.8451], ["Si", 0.1189, 0.4305, 0.9312], ["O", 0.4499, 0.7075, 0.6744], ["O", 0.9449, 0.8852, 0.5452], ["O", 0.4212, 0.8858, 0.9829], ["O", 0.0104, 0.2344, 0.5149], ["O", 0.2966, 0.7886, 0.9188], ["Ho", 0.2319, 0.0234, 0.5006], ["O", 0.1975, 0.3304, 0.9048], ["Si", 0.6603, 0.0649, 0.8006], ["Ho", 0.9378, 0.0322, 0.5943], ["O", 0.9929, 0.6115, 0.648], ["O", 0.8766, 0.8817, 0.4353], ["O", 0.2026, 0.0969, 0.6397], ["Si", 0.2974, 0.4632, 0.7179], ["O", 0.7289, 0.0289, 0.9586], ["O", 0.6628, 0.536, 0.5591], ["Si", 0.4468, 0.0419, 0.861], ["O", 0.6366, 0.2733, 0.6212], ["O", 0.3679, 0.4797, 0.5807], ["Si", 0.2296, 0.4813, 0.5644], ["O", 0.8214, 0.1111, 0.5358], ["Ho", 0.7553, 0.2908, 0.7456], ["O", 0.8076, 0.5053, 0.7408], ["Ho", 0.0436, 0.7907, 0.7961], ["O", 0.6113, 0.0398, 0.6007], ["Si", 0.1491, 0.9622, 0.6555], ["O", 0.7368, 0.6666, 0.8064], ["O", 0.7937, 0.5176, 0.8649], ["O", 0.1175, 0.1431, 0.982], ["O", 0.3604, 0.1254, 0.7233], ["Si", 0.282, 0.7275, 0.5208], ["O", 0.3061, 0.5725, 0.756], ["O", 0.2416, 0.129, 0.5572], ["Ho", 0.1526, 0.1045, 0.8909], ["O", 0.4699, 0.9573, 0.9026], ["Ho", 0.1207, 0.7447, 0.8969], ["O", 0.1998, 0.5221, 0.9612], ["O", 0.1262, 0.621, 0.4342], ["O", 0.6291, 0.5712, 0.646], ["O", 0.5214, 0.2319, 0.9533], ["Ho", 0.8185, 0.5607, 0.6747], ["O", 0.8189, 0.4365, 0.6127], ["O", 0.4156, 0.4421, 0.6891], ["O", 0.9581, 0.5789, 0.8025], ["O", 0.821, 0.0695, 0.8835], ["O", 0.206, 0.6726, 0.6218], ["O", 0.6291, 0.1057, 0.4424], ["Ho", 0.7886, 0.8967, 0.7301], ["O", 0.3925, 0.9569, 0.8228], ["O", 0.0201, 0.3498, 0.959], ["O", 0.3552, 0.1518, 0.8729], ["Si", 0.2598, 0.5439, 0.8087], ["O", 0.8066, 0.2495, 0.4674], ["O", 0.0567, 0.0109, 0.4657], ["O", 0.4191, 0.201, 0.6157], ["Ho", 0.0106, 0.4226, 0.8433], ["Ho", 0.86, 0.8942, 0.9175], ["O", 0.8668, 0.8749, 0.991], ["O", 0.2003, 0.3817, 0.5285], ["O", 0.2667, 0.3353, 0.7418], ["Si", 0.7845, 0.304, 0.6343], ["Si", 0.3042, 0.1018, 0.6013], ["O", 0.3757, 0.3782, 0.438], ["Si", 0.2444, 0.191, 0.7475], ["O", 0.2545, 0.876, 0.6756], ["O", 0.8933, 0.732, 0.7477], ["Si", 0.8033, 0.4913, 0.5642], ["O", 0.7213, 0.7545, 0.4716], ["O", 0.5815, 0.0853, 0.843], ["O", 0.8722, 0.1951, 0.6241], ["Si", 0.5551, 0.146, 0.6286], ["Ho", 0.7021, 0.2097, 0.9274], ["O", 0.994, 0.7276, 0.9504], ["Si", 0.996, 0.0659, 0.7272], ["O", 0.1848, 0.51, 0.6872]]}, "structure_after_r2scan": {"lattice_angstrom": [[10.88, 0.0, 0.0], [0.0, 10.88, 0.0], [0.0, 0.0, 32.081]], "sites_fractional": [["Si", 0.9949, 0.975, 0.4215], ["Si", 0.2731, 0.2811, 0.4214], ["Si", 0.0352, 0.5082, 0.4233], ["Si", 0.2376, 0.7155, 0.4225], ["Si", 0.5045, 0.0246, 0.4283], ["Si", 0.7294, 0.2109, 0.4248], ["Si", 0.4822, 0.4823, 0.426], ["Si", 0.7689, 0.7745, 0.4235], ["Si", 0.1304, 0.3753, 0.3774], ["Si", 0.3772, 0.1303, 0.3821], ["Si", 0.1334, 0.8656, 0.3814], ["Si", 0.3809, 0.6175, 0.3803], ["Si", 0.6255, 0.3674, 0.3861], ["Si", 0.878, 0.1176, 0.3818], ["Si", 0.6171, 0.8774, 0.3844], ["Si", 0.875, 0.617, 0.3869], ["Si", 0.998, 0.2479, 0.3391], ["Si", 0.2517, 0.0007, 0.3401], ["Si", 0.9985, 0.7439, 0.3404], ["Si", 0.2529, 0.5021, 0.3367], ["Si", 0.5018, 0.2529, 0.3392], ["Si", 0.7466, 0.9974, 0.3395], ["Si", 0.5006, 0.7509, 0.3396], ["Si", 0.7487, 0.4962, 0.342], ["Si", 0.125, 0.125, 0.2967], ["Si", 0.375, 0.375, 0.2967], ["Si", 0.125, 0.625, 0.2967], ["Si", 0.375, 0.875, 0.2967], ["Si", 0.625, 0.125, 0.2967], ["Si", 0.875, 0.375, 0.2967], ["Si", 0.625, 0.625, 0.2967], ["Si", 0.875, 0.875, 0.2967], ["Si", 0.0, 0.0, 0.2543], ["Si", 0.25, 0.25, 0.2543], ["Si", 0.0, 0.5, 0.2543], ["Si", 0.25, 0.75, 0.2543], ["Si", 0.5, 0.0, 0.2543], ["Si", 0.75, 0.25, 0.2543], ["Si", 0.5, 0.5, 0.2543], ["Si", 0.75, 0.75, 0.2543], ["Si", 0.125, 0.375, 0.212], ["Si", 0.375, 0.125, 0.212], ["Si", 0.125, 0.875, 0.212], ["Si", 0.375, 0.625, 0.212], ["Si", 0.625, 0.375, 0.212], ["Si", 0.875, 0.125, 0.212], ["Si", 0.625, 0.875, 0.212], ["Si", 0.875, 0.625, 0.212], ["Si", 0.0, 0.25, 0.1696], ["Si", 0.25, 0.0, 0.1696], ["Si", 0.0, 0.75, 0.1696], ["Si", 0.25, 0.5, 0.1696], ["Si", 0.5, 0.25, 0.1696], ["Si", 0.75, 0.0, 0.1696], ["Si", 0.5, 0.75, 0.1696], ["Si", 0.75, 0.5, 0.1696], ["Si", 0.125, 0.125, 0.1272], ["Si", 0.375, 0.375, 0.1272], ["Si", 0.125, 0.625, 0.1272], ["Si", 0.375, 0.875, 0.1272], ["Si", 0.625, 0.125, 0.1272], ["Si", 0.875, 0.375, 0.1272], ["Si", 0.625, 0.625, 0.1272], ["Si", 0.875, 0.875, 0.1272], ["Si", 0.0004, 0.0032, 0.0829], ["Si", 0.2534, 0.2467, 0.0863], ["Si", 0.9995, 0.5015, 0.0848], ["Si", 0.2481, 0.7544, 0.0821], ["Si", 0.4956, 0.0051, 0.0851], ["Si", 0.7473, 0.2536, 0.0837], ["Si", 0.497, 0.5049, 0.0849], ["Si", 0.755, 0.7407, 0.0841], ["Si", 0.1348, 0.3793, 0.0467], ["Si", 0.3694, 0.1256, 0.0398], ["Si", 0.1216, 0.8769, 0.0368], ["Si", 0.382, 0.6347, 0.0401], ["Si", 0.6147, 0.3771, 0.0425], ["Si", 0.8819, 0.1408, 0.0402], ["Si", 0.633, 0.8837, 0.0482], ["Si", 0.8717, 0.6062, 0.0373], ["Si", 0.0304, 0.2559, 0.9992], ["Si", 0.2187, 0.0356, 0.9959], ["Si", 0.9707, 0.762, 0.9985], ["Si", 0.2747, 0.4824, 0.0035], ["Si", 0.4737, 0.2731, 0.9994], ["Si", 0.7716, 0.9883, 0.005], ["Si", 0.5096, 0.7765, 0.0033], ["Si", 0.753, 0.4562, 0.9935], ["Ho", 0.4074, 0.4074, 0.8907], ["O", 0.4754, 0.935, 0.7262], ["O", 0.2095, 0.8786, 0.7662], ["O", 0.2694, 0.0133, 0.9469], ["O", 0.2979, 0.7425, 0.469], ["Si", 0.8337, 0.6108, 0.7737], ["O", 0.2, 0.2383, 0.4657], ["O", 0.903, 0.6002, 0.5584], ["O", 0.7797, 0.146, 0.8059], ["O", 0.1956, 0.849, 0.5333], ["O", 0.2539, 0.1196, 0.7872], ["Ho", 0.3377, 0.7969, 0.7237], ["Si", 0.1161, 0.5682, 0.6428], ["O", 0.7066, 0.3822, 0.8034], ["O", 0.6949, 0.9324, 0.779], ["O", 0.3601, 0.9735, 0.6019], ["O", 0.569, 0.8087, 0.6175], ["O", 0.7902, 0.3223, 0.9745], ["Si", 0.8542, 0.2477, 0.5132], ["O", 0.7863, 0.9205, 0.6158], ["Si", 0.3639, 0.8982, 0.9344], ["O", 0.7517, 0.3547, 0.6806], ["O", 0.369, 0.5162, 0.8378], ["O", 0.1784, 0.6765, 0.8251], ["O", 0.7195, 0.5369, 0.9523], ["O", 0.5282, 0.5546, 0.4662], ["O", 0.6941, 0.749, 0.6883], ["Si", 0.6213, 0.6296, 0.9306], ["O", 0.6571, 0.8648, 0.5447], ["O", 0.8168, 0.3713, 0.5367], ["Ho", 0.3484, 0.7888, 0.6118], ["Si", 0.6569, 0.9097, 0.5927], ["O", 0.9075, 0.754, 0.8599], ["O", 0.9693, 0.962, 0.7597], ["Si", 0.8638, 0.1597, 0.8488], ["O", 0.0071, 0.9911, 0.6822], ["O", 0.4046, 0.7298, 0.544], ["O", 0.6981, 0.7122, 0.8942], ["O", 0.8593, 0.1394, 0.7235], ["O", 0.3726, 0.38, 0.9855], ["O", 0.5006, 0.5617, 0.9165], ["Ho", 0.0317, 0.7475, 0.5694], ["O", 0.8199, 0.2932, 0.8699], ["O", 0.1237, 0.4671, 0.604], ["O", 0.1622, 0.4353, 0.8095], ["Si", 0.581, 0.7149, 0.6579], ["Ho", 0.7937, 0.9375, 0.5012], ["O", 0.5611, 0.1087, 0.6747], ["Ho", 0.5843, 0.6758, 0.515], ["O", 0.1086, 0.1597, 0.7267], ["O", 0.0594, 0.5205, 0.897], ["O", 0.0663, 0.9065, 0.6119], ["Si", 0.713, 0.3916, 0.8524], ["O", 0.4122, 0.9989, 0.4669], ["Ho", 0.477, 0.4326, 0.6301], ["O", 0.6004, 0.7334, 0.966], ["O", 0.1415, 0.953, 0.8374], ["Si", 0.2467, 0.9756, 0.8027], ["O", 0.0335, 0.4281, 0.467], ["O", 0.0406, 0.9385, 0.91], ["Si", 0.4916, 0.0782, 0.7189], ["O", 0.5884, 0.139, 0.7556], ["Si", 0.7862, 0.6631, 0.8558], ["O", 0.5985, 0.3466, 0.8796], ["Si", 0.1082, 0.3268, 0.4945], ["O", 0.1902, 0.6171, 0.5372], ["O", 0.0074, 0.192, 0.8444], ["Si", 0.1225, 0.4263, 0.93], ["O", 0.4376, 0.7158, 0.6713], ["O", 0.9303, 0.8933, 0.5414], ["O", 0.4192, 0.8762, 0.9808], ["O", 0.0048, 0.2381, 0.5142], ["O", 0.2866, 0.7861, 0.9175], ["Ho", 0.232, 0.0268, 0.4983], ["O", 0.2076, 0.3303, 0.9044], ["Si", 0.6545, 0.0617, 0.7965], ["Ho", 0.9234, 0.0397, 0.5901], ["O", 0.9776, 0.6051, 0.6536], ["O", 0.8758, 0.8835, 0.436], ["O", 0.1832, 0.0984, 0.6371], ["Si", 0.2886, 0.4699, 0.7183], ["O", 0.7325, 0.0293, 0.9582], ["O", 0.6627, 0.5485, 0.5555], ["Si", 0.4393, 0.0252, 0.8581], ["O", 0.6202, 0.2773, 0.6195], ["O", 0.3555, 0.4914, 0.5837], ["Si", 0.219, 0.4883, 0.565], ["O", 0.8121, 0.1185, 0.5334], ["Ho", 0.7469, 0.2949, 0.7449], ["O", 0.7917, 0.5097, 0.7397], ["Ho", 0.0348, 0.7979, 0.7966], ["O", 0.5933, 0.0463, 0.5948], ["Si", 0.1293, 0.9637, 0.653], ["O", 0.7325, 0.6641, 0.8082], ["O", 0.7934, 0.5146, 0.8664], ["O", 0.1156, 0.1402, 0.9819], ["O", 0.3626, 0.1507, 0.7168], ["Si", 0.2763, 0.732, 0.5189], ["O", 0.295, 0.577, 0.7566], ["O", 0.2347, 0.1291, 0.5552], ["Ho", 0.1488, 0.0993, 0.8893], ["O", 0.4661, 0.9457, 0.9006], ["Ho", 0.1123, 0.7381, 0.8966], ["O", 0.2017, 0.5198, 0.9602], ["O", 0.1246, 0.6236, 0.435], ["O", 0.612, 0.576, 0.6435], ["O", 0.5256, 0.2286, 0.9549], ["Ho", 0.7996, 0.5594, 0.6737], ["O", 0.8029, 0.4409, 0.612], ["O", 0.4111, 0.4464, 0.6916], ["O", 0.95, 0.5698, 0.801], ["O", 0.8174, 0.0624, 0.8823], ["O", 0.1818, 0.6841, 0.62], ["O", 0.6308, 0.1049, 0.4431], ["Ho", 0.7943, 0.8939, 0.725], ["O", 0.382, 0.9391, 0.8208], ["O", 0.0235, 0.3442, 0.9569], ["O", 0.3417, 0.1295, 0.8697], ["Si", 0.2527, 0.5516, 0.8094], ["O", 0.8019, 0.2596, 0.466], ["O", 0.0596, 0.0144, 0.4643], ["O", 0.4033, 0.2015, 0.6158], ["Ho", 0.0045, 0.4196, 0.8425], ["Ho", 0.858, 0.8921, 0.9176], ["O", 0.8656, 0.8736, 0.9907], ["O", 0.1939, 0.3851, 0.5299], ["O", 0.248, 0.3427, 0.7407], ["Si", 0.7681, 0.3073, 0.6329], ["Si", 0.2899, 0.102, 0.6003], ["O", 0.3736, 0.3812, 0.4384], ["Si", 0.2437, 0.1957, 0.7438], ["O", 0.2341, 0.878, 0.6736], ["O", 0.8849, 0.734, 0.7493], ["Si", 0.7993, 0.4978, 0.5632], ["O", 0.7169, 0.7583, 0.4708], ["O", 0.5711, 0.0715, 0.8383], ["O", 0.8563, 0.1989, 0.6225], ["Si", 0.5417, 0.1473, 0.6259], ["Ho", 0.7019, 0.2092, 0.9288], ["O", 0.9899, 0.7254, 0.9502], ["Si", 0.9906, 0.0711, 0.7259], ["O", 0.1858, 0.5238, 0.6854]]}, "definitions": "The barrier for holes is the channel's valence edge less the insulator's, and that for electrons is the insulator's conduction edge less the channel's. By our own rule, the glass's valence edge passes over one filled level for every 20 anions, which in oxides usually puts it 0.2 to 0.7 eV under the highest, and with nitrogen can put it further. Its conduction edge passes over up to as many empty levels that are spread over fewer than ten atoms.", "run_times": ["r²SCAN and HSE06 on the channel's crystal in our DFT code (8 atoms): 26 s on 16 vCPUs (Intel Xeon).", "melt, quench and vibrations of the glass with PET-MAD, 6 runs (112 atoms): 2,403 to 2,603 s each on 4 vCPUs (AMD EPYC).", "r²SCAN relaxation of the glass in our DFT code, 6 runs (112 atoms): 119 to 552 s each on 16 vCPUs (AMD EPYC, Intel Xeon).", "levels of the glass in our DFT code, once with HSE06 and twice with dielectric-dependent PBE0, 6 runs (112 atoms): 223 to 451 s each on 16 vCPUs (AMD EPYC, Intel Xeon).", "melt and quench of the insulator on the channel with PET-MAD, 10 runs (230 atoms): 1,124 to 1,231 s each on 16 vCPUs (AMD EPYC).", "r²SCAN relaxation of the stack in our DFT code, 10 runs (230 atoms): 161 to 408 s each on 16 vCPUs (AMD EPYC, Intel Xeon)."]}